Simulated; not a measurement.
{"formula": "La3BiO4Se3", "space_group": "Amm2", "property": "large polarons", "method": {"name": "r²SCAN, by Fröhlich's model and Feynman's solution of it, from the band masses, the Born charges and the vibrations at Γ", "program": "dft", "known_error": "In our tests on six simple semiconductors and halides, the electrons' coupling lay within 20% of the value that follows from measurements in five (listed by Devreese, arXiv:cond-mat/0004497) and was half of it in CuCl (whose measured phonon we took from memory), and holes, edges of d or f bands and compounds of Pb, Bi or Po weren't tested."}, "notes": ["Spin–orbit coupling is left out. Where an edge is made of the levels of Bi or Se, other than s levels, it can change that carrier's mass severalfold, and the other values change with the mass.", "Masses are in electron masses, at the polar phonons' energy from each band edge, and α is the Fröhlich coupling. The model leaves out short-range forces, which can trap a carrier whatever its α.", "Here k is in the reciprocal vectors of the cell that is given.", "The remaining notes are on the crystal's structure and ground state.", "Without spin–orbit coupling, the gap in r²SCAN of a compound of Pb, Bi or Po can be far wider than the real one, as it is in PbTe and Bi₂Te₃.", "With spin–orbit coupling a gap in r²SCAN is usually too narrow, so it needn't be nearer the real one than the gap without."], "caution": "Some of these results are doubtful; see the notes after them.", "structure": {"cell": {"a": 8.495, "b": 4.069, "c": 13.265}, "sites": [["La", "2a", 0, 0, 0], ["La", "4c", 0.2378, 0, 0.3121], ["Bi", "2b", 0.5, 0, 0.9776], ["O", "2a", 0, 0, 0.4127], ["O", "2b", 0.5, 0, 0.3862], ["O", "4c", 0.2494, 0, 0.9084], ["Se", "2a", 0, 0, 0.6892], ["Se", "4c", 0.3534, 0, 0.6407]], "relaxed_in": "r²SCAN", "starting_structure": "a calculated one, made by putting other elements into a structure from the Materials Project or the Crystallography Open Database and relaxing it with the learned potential PET-OMat"}, "values": {"electron_frohlich_coupling": 1.95, "electron_polaron_binding_meV": 59, "electron_polaron_mass_m_e": 0.51, "hole_frohlich_coupling": 2.85, "hole_polaron_binding_meV": 83, "hole_polaron_mass_m_e": 2.3, "mean_longitudinal_polar_phonon_meV": 28}, "ground_state": {"method": "r²SCAN", "program": "dft", "energy_above_hull_meV_per_atom": 25, "magnetic_order": "none"}, "notes_on_the_results": {"notes": ["ε∞ is 7.77 and ε₀ is 49.9, and 1/ε∞ − 1/ε₀, as a mean over directions, is 0.111. The longitudinal polar modes that screen most lie between 7 and 59 meV. One mean stands for them only roughly.", "Electrons, at the zone-boundary point k = (0.5, 0, 0): the conductivity mass is 0.27, and α uses ⟨√m⟩² = 0.49. Summed over the polar modes, α is 1.95, and with a mean phonon of 29 meV the length √(ħ/2mω) is 16.3 Å. The polaron is bound by 58.9 meV, and its mass is 0.51. With the band's anisotropy, the coupling is taken to add to the polaron's mass as α = 3.02 would in a round band. By direction and band, the masses run from about 0.099 to 2.5 or more, so one mass stands for them only roughly.", "Holes, at the zone-boundary point k = (0.5, 0, 0): the conductivity mass is 0.92, and α uses ⟨√m⟩² = 1.2. Summed over the polar modes, α is 2.85, and with a mean phonon of 28 meV the length √(ħ/2mω) is 10.7 Å. The polaron is bound by 83.2 meV, and its mass is 2.3. With the band's anisotropy, the coupling is taken to add to the polaron's mass as α = 3.90 would in a round band. By direction and band, the masses run from about 0.41 to 5.6 or more, so one mass stands for them only roughly.", "In this method a strain lowers the structure's energy, so it is mechanically unstable, and these values are for it undistorted."]}, "run_times": {"this_property": ["r²SCAN DFPT Γ-point phonons, permittivity and Born charges with their ground state (11 atoms, 80 k-points, 300-point k-mesh for the density and further k-points of its own for the field's response): 2.2 min on 16 vCPUs (AMD EPYC).", "r²SCAN DFPT Γ-point phonons with their ground state (11 atoms, 288 k-points): 94 s on 16 vCPUs (AMD EPYC).", "r²SCAN single point with band energies (11 atoms, 48 k-points, bands at 56 k-points): 26 s on 4 vCPUs (AMD EPYC).", "Together these used 63 vCPU-minutes."]}}